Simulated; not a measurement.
{"formula": "La5In2Bi", "space_group": "I4/mcm", "property": "electric field gradients and quadrupole couplings", "method": {"name": "r²SCAN", "program": "dft", "known_error": "These runs use the DFT code's usual PAW data, as the ground state did."}, "notes": ["Spin–orbit coupling is left out, which can move the gradients at and beside In and Bi. In our tests it moved some heavy elements' by next to nothing, and Bi's in Bi₂Se₃ by over half.", "The gradients are those of the magnetic state, whose order, uneven filling of the orbitals or slight distortion can give a site a gradient or an asymmetry that the structure's symmetry forbids. Where it makes a site's atoms differ, the largest is given. An NQR line leaves out the hyperfine field of that order, which would split it.", "The remaining notes are on the crystal's structure and ground state.", "r²SCAN can give a metal moments that are too large, or that the real one lacks, and can choose the wrong order."], "caution": "Some of these results are doubtful; see the notes after them.", "values": {"sites": {"La1": {"Vzz_1e21_V_per_m2": 9.3, "asymmetry": 0.0, "isotope": "139La", "quadrupole_coupling_size_MHz": 46.3, "highest_NQR_line_MHz": 9.93}, "La2": {"Vzz_1e21_V_per_m2": 8.51, "asymmetry": 0.27, "isotope": "139La", "quadrupole_coupling_size_MHz": 42.4, "highest_NQR_line_MHz": 9.02}, "In": {"Vzz_1e21_V_per_m2": -9.25, "asymmetry": 0.67, "isotope": "115In", "quadrupole_coupling_size_MHz": 173, "highest_NQR_line_MHz": 27.7}, "Bi": {"Vzz_1e21_V_per_m2": -17.8, "asymmetry": 0.0, "Vzz_axis": "along c (towards a neighbouring La)", "isotope": "209Bi", "quadrupole_coupling_size_MHz": 181, "highest_NQR_line_MHz": 30.2}}}, "structure": {"cell": {"a": 8.841, "c": 13.768}, "sites": [["La", "4c", 0, 0, 0], ["La", "16l", 0.1652, 0.6652, 0.1512], ["In", "8h", 0.3706, 0.8706, 0], ["Bi", "4a", 0, 0, 0.25]], "relaxed_in": "r²SCAN", "starting_structure": "a calculated one from the Alexandria database"}, "ground_state": {"method": "r²SCAN", "program": "dft", "energy_above_hull_meV_per_atom": 22, "magnetic_order": "ferromagnetic", "kind_of_order_is_decided_in_this_method": false}, "notes_on_the_results": {"notes": ["The gradients are for atoms at rest. Vzz is the tensor's principal value of largest size. A coupling is the size of eQVzz/h, for the isotope's tabulated quadrupole moment Q (Stone, IAEA, INDC(NDS)-0833, 2021, and for Bi arXiv:2503.19488). A site's number counts its element's sites in the structure's order.", "At La1, La2 and In, a coarser mesh of k-points may change the gradient by up to a quarter, or by 0.04 × 10²¹ V/m² where it is small.", "The remaining notes are on the crystal's structure and ground state.", "The magnetic order is undecided, since the lowest states are too close to rank with confidence."]}, "run_times": {"this_property": ["r²SCAN single point with electric field gradients (16 atoms, 400 k-points, spin-polarised): 6.6 min on 16 vCPUs (Intel Xeon).", "r²SCAN single point with electric field gradients on a coarser k-mesh as a check (16 atoms, 200 k-points, spin-polarised): 17 min on 4 vCPUs (Intel Xeon).", "Together these used 2.9 vCPU-hours."]}}